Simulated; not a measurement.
{"formula": "Hf6MnRu5", "space_group": "Immm", "property": "plasma frequency and Fermi velocity", "method": {"name": "r²SCAN", "program": "The DFT code and BoltzTraP2 26.3.1", "known_error": "In our tests on 28 metals, its plasma frequencies missed the measured ones by 13% in the median and were mostly too high, most of all in the magnets Fe and FeSn, at 1.7 and 2.6 times the measured."}, "notes": ["BoltzTraP2 interpolated the bands from 454 irreducible k-points. The sums over the Fermi surface are at 300 K, without spin–orbit coupling. The plasma frequency is Drude's, unscreened. All electrons are taken to have one mean free path λ, which isn't calculated. Correlations that make electrons heavier are left out."], "structure": {"cell": {"a": 4.549, "b": 6.434, "c": 13.64}, "sites": [["Hf", "4g", 0, 0.2456, 0], ["Hf", "8l", 0, 0.2523, 0.3353], ["Mn", "2b", 0, 0.5, 0.5], ["Ru", "2c", 0.5, 0.5, 0], ["Ru", "4i", 0, 0, 0.167], ["Ru", "4j", 0.5, 0, 0.3332]], "relaxed_in": "r²SCAN", "starting_structure": "a calculated one from the Alexandria database"}, "values": {"plasma_frequency_eV": 4.25, "rms_fermi_velocity_1e5_m_per_s": 7.35, "resistivity_times_mean_free_path_1e-16_ohm_m2": 21.3, "lowest_plasma_frequency_eV": 4.18, "highest_plasma_frequency_eV": 4.33, "resistivity_times_mean_free_path_along_best_axis_1e-16_ohm_m2": 20.4, "resistivity_times_mean_free_path_along_worst_axis_1e-16_ohm_m2": 22.3}, "ground_state": {"method": "r²SCAN", "program": "dft", "energy_above_hull_meV_per_atom": 19, "magnetic_order": "none"}, "notes_on_the_results": {"notes": ["The plasma frequency is 4.33 eV along b, 4.26 along a and 4.18 along c, with a root mean square of 4.25. On their own k-mesh, these sums have 0.21 states per eV and atom at the Fermi level.", "The resistivity times λ is 20.4 × 10⁻¹⁶ Ω m² along b, 21.4 along a and 22.3 along c, with a harmonic mean of 21.3."]}, "run_times": {"this_property": ["r²SCAN single point with band energies, 5 runs (12 atoms, 240 k-points): from 14 s (bands at 77 k-points) to 37 s (bands at 320 k-points) on 16 vCPUs, summing to 2.0 min.", "BoltzTraP2, band interpolation and Boltzmann transport, 3 runs (12 atoms): from 5 s (6 bands, 77 irreducible k-points) to 6 s (8 bands, 188 irreducible k-points) on 4 vCPUs (AMD EPYC), summing to 16 s.", "Together these used 33 vCPU-minutes."]}}